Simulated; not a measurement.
{"step": "AlH3* → AlH2* + H*", "face": "D0₂₃-ZrAl₃(110)", "about": "Part of a network of reactions for the thermal atomic layer deposition of ZrAl3 on itself. The slab was cut from the crystal at rev-vdW-DF2's lattice (a = 4.007, c = 17.296 Å), and is 8.6 Å thick, with its lowest 57% of atoms held and Al outermost. In rev-vdW-DF2 it had the lowest surface energy of 26 endings of 5 low-index faces that aren't polar, each in its smallest cell, at chemical potentials midway between those of the film's equilibria with its two neighbouring solids. In rev-vdW-DF2's tests of this slab with Cl, CO and an adatom, a finer k-mesh than the energies' moved an energy of adsorption by up to 0.03 eV (1.9%), a wider cell (where the site was the same) by 0.01 eV (0.7%), and more held layers by 0.05 eV (3.6%), where the percentages are of those energies' mean size. The film is taken to be this form of the crystal, though it may grow in another, or be amorphous.", "method": "Plane-wave PAW DFT in our DFT code. rev-vdW-DF2 made the structures and vibrations, from starts that learned potentials proposed, and r²SCAN+rVV10, optB88-vdW and RPBE are single points on those structures. optB88-vdW is close kin to rev-vdW-DF2, so their agreement shows little, and RPBE has no dispersion, so it binds large fragments too weakly. A star marks what is adsorbed. Each fragment is alone in its cell on a clean face, where a film that grows is crowded and rough. Energies are electronic, with no zero-point energy unless they say so. The slab is Al66Zr18, with its lowest 48 atoms held, in a cell of 1.47 nm² by 25 Å, with a dipole correction. Its k-mesh is 2×2 shifted for structures and 3×3 shifted for energies, which are extrapolated from a Gaussian smearing of 0.2 eV. Each energy had a search for lower electronic states. rev-vdW-DF2's also tested for a magnet, and the other methods have spin only where it found one. Wavenumbers are with the slab held still, so by the reduced mass the stretch of a bond to one of its atoms is too low, by up to about half where that atom is much the lighter. Reactants and products are each at their lowest found, and apart, from runs that aren't among those timed here. Free molecules and solids were relaxed in rev-vdW-DF2 too, in cells and meshes of their own, and each method has one cutoff for them and the slab. Atoms count as bonded within 1.22 times the sum of their covalent radii plus 0.1 Å, and hollows of different stacking aren't told apart.", "search": "The learned potential PET-MAD began 18 scans and 40 guesses with the bonds half made, and refined the lowest, which it also tried at 24 other places. Another learned potential climbed from 32 copies of the lowest tops. DFT tried 2 of the lowest paths, and a lower one may exist. Moves between sites and conformers are taken to be faster than the step. One calculator jumped between all these structures, which is the likely cause of any warning on its trajectory's energy.", "known_errors": ["Against 15 barriers of small molecules on Ru, Rh, Ir and NiAl, derived from measurements (three are those of functionals that match molecular beams, one of them RPBE), the mean absolute error was 0.41 eV (46% of the mean size) in rev-vdW-DF2, 0.50 (55%) in r²SCAN+rVV10, 0.35 (39%) in optB88-vdW and 0.16 (18%) in RPBE. On average rev-vdW-DF2 put the 7 from the gas 0.56 eV (77%) too low, the 5 splittings on the surface 0.29 eV (31%) too low and the 3 recombinations 0.28 eV (22%) too high. In rev-vdW-DF2, 29 differences between them of over 0.2 eV (0.87 on average) were 58% off, and 86% had the right sign. So rev-vdW-DF2 missed our pass mark (0.2 eV and 25%, with differences under 50% off and 85% right in sign). RPBE met it. Trends between faces are barely tested. No measured case had a halogen, a precursor or a large ligand, or was on Mo or a silicide.", "In all 26 whole reactions that were checked against tabulated enthalpies (of metal halides, carbonyls and RuO₄), all four methods put the way from the gaseous precursor to the film too far uphill, by a mean 1.6 to 1.9 eV a molecule (47% to 57% of the mean size). Their spread doesn't show this error, and how it's shared among the steps is unknown.", "A random 162 steps were searched again on PET-MAD alone, about three times as hard and from another seed. In rev-vdW-DF2 its top was over 0.1 eV lower (about 14% of a typical barrier) in 24, and that much higher in 11. Only 10 of the lower ones were converged saddles that lead to the products, and those were at most 0.5 eV lower.", "As a test of the program alone, VASP made r²SCAN+rVV10 single points on the same structures for 1099 steps of smaller fragments without spin. Its barriers differed from our DFT code's by a mean 0.004 eV (0.6% of their mean size), and by at most 0.03."], "outcome": "The top is a saddle that was converged on DFT's forces, with a negative curvature along its mode. DFT relaxations from its two sides gave the structures before and after it. Those could stop at 0.05 eV/Å, so either may be a shelf and no true minimum.", "top_above_the_reactants_eV": {"rev-vdW-DF2": 0.35, "r²SCAN+rVV10": 0.41, "optB88-vdW": 0.37, "RPBE": 0.35, "range": "0.06 eV, 16% of their mean size (0.06 eV without RPBE)"}, "top_above_the_free_molecule_eV": {"rev-vdW-DF2": -1.84, "r²SCAN+rVV10": -2.05, "optB88-vdW": -1.74, "RPBE": -1.48, "range": "0.57 eV, 32% of their mean size (0.31 eV without RPBE)", "signs": "agree"}, "reaction_energy_eV": {"rev-vdW-DF2": 0.17, "r²SCAN+rVV10": 0.2, "optB88-vdW": 0.22, "RPBE": 0.17, "range": "0.05 eV, 26% of their mean size (0.05 eV without RPBE)", "signs": "agree"}, "rates": {"about": "By transition-state theory, at kT/h over the highest in free energy of the top and the two sides, with no tunnelling, diffusion or count of equivalent paths. Where two fragments meet, a constant is per site, and is to be multiplied by both coverages. The adsorbate's atoms vibrate harmonically on a rigid slab, with imaginary modes and those under 50 cm⁻¹ raised to that, which understates the entropy of what is loosely bound.", "°C": [200, 300, 400], "forward": {"rev-vdW-DF2_zero_point_change_to_the_top_eV": -0.07, "rev-vdW-DF2_prefactor_over_the_top_at_300_°C_per_s": "1.6e+13", "log10_rate_constant_per_s": {"rev-vdW-DF2": [10.1, 10.8, 11.2], "r²SCAN+rVV10": [9.4, 10.2, 10.7], "optB88-vdW": [9.9, 10.5, 11.0], "RPBE": [10.1, 10.7, 11.1], "range": [0.7, 0.6, 0.5], "range_without_RPBE": [0.7, 0.6, 0.5]}}, "backward": {"rev-vdW-DF2_zero_point_change_to_the_top_eV": -0.02, "rev-vdW-DF2_prefactor_over_the_top_at_300_°C_per_s": "8.8e+12", "log10_rate_constant_per_s": {"rev-vdW-DF2": [11.3, 11.6, 11.8], "r²SCAN+rVV10": [10.9, 11.3, 11.6], "optB88-vdW": [11.5, 11.8, 12.0], "RPBE": [11.2, 11.5, 11.8], "range": [0.6, 0.5, 0.4], "range_without_RPBE": [0.6, 0.5, 0.4]}}, "from_the_gas": {"about": "Of an ideal gas that is trapped at every collision, and then either leaves or takes this step, on 15 sites a nm².", "collisions_per_site_and_s_at_10_Pa": [15000.0, 13000.0, 12000.0], "log10_chance_per_collision": {"rev-vdW-DF2": [0.0, 0.0, 0.0], "r²SCAN+rVV10": [0.0, 0.0, 0.0], "optB88-vdW": [0.0, 0.0, 0.0], "RPBE": [0.0, 0.0, 0.0], "range": [0.0, 0.0, 0.0], "range_without_RPBE": [0.0, 0.0, 0.0]}}}, "in_rev-vdW-DF2": {"apart": {"AlH3*": "Al to 2 Al and 1 Zr; H to 1 Al (×2)", "AlH2*": "Al to 3 Al and 1 Zr; H to 1 Al", "H*": "H to 2 Al"}, "along_the_path": {"before": {"eV_against_the_top_on_the_structures_mesh": -0.24, "parting_Al1–H3_Å": 1.83, "bonded": "Al to 3 Al and 1 Zr; H to 1 Al (×2)"}, "top": {"eV_against_the_top_on_the_structures_mesh": 0.0, "parting_Al1–H3_Å": 3.05, "bonded": "Al to 3 Al and 1 Zr; H to 1 Al (×2)"}, "after": {"eV_against_the_top_on_the_structures_mesh": -0.16, "parting_Al1–H3_Å": 3.63, "bonded": "Al to 3 Al and 1 Zr; H to 1 Al; H to 2 Al"}}, "at_the_top": {"bonds_to_the_slab_Å": {"Al1–Al(s)": [2.67, 2.91, 2.94], "Al1–Zr(s)": [2.78], "H2–Al(s)": [1.74], "H3–Al(s)": [1.65]}, "own_bonds_Å": {"Al1–H2": 1.8, "Al1–H4": 1.59}, "bader_charge_e": -1.28, "bader_charges_e": {"Al1": 0.99, "H2": -0.87, "H3": -0.71, "H4": -0.69}, "work_function_eV": {"clean": 4.21, "with_it": 4.47}, "d_band_centre_of_the_bonded_atoms_when_clean_eV": 1.24, "largest_move_of_a_slab_atom_Å": 0.18, "wavenumbers_cm-1": "273i 116 195 252 350 405 460 516 1117 1313 1590 1839", "structure_Å": "Al1 0.00 0.00 1.23; H2 -0.10 1.78 1.49; H3 3.02 -0.22 1.55; H4 -0.27 -0.48 2.73; Zr(s) 0.14 -0.44 -1.51; Al(s) 2.57 -0.93 0.13; Al(s) -2.47 0.10 -0.31; Al(s) -0.41 2.25 -0.16"}}, "notes": ["No barrier was sought between the gas and its adsorbed state."], "run_times": ["a search for a fragment's poses with the learned potential PET-MAD (88 atoms): 276 s on 16 vCPUs (Intel Xeon).", "a search for a step's saddles with the learned potential PET-MAD (88 atoms): 548 s on 16 vCPUs (AMD EPYC).", "rev-vdW-DF2 search for a saddle and its ends in our DFT code, with the learned potential PET-MAD choosing the steps (88 atoms): 642 s on 16 vCPUs (Intel Xeon).", "rev-vdW-DF2 relaxation of a slab in our DFT code (84 atoms): 34 s on 16 vCPUs (Intel Xeon).", "rev-vdW-DF2 single point on a slab in our DFT code, with a search for lower electronic states, 3 runs (84 to 88 atoms): 63 to 272 s each on 16 vCPUs (AMD EPYC, Intel Xeon).", "r²SCAN+rVV10 single point on a slab in our DFT code, with a search for lower electronic states, 2 runs (84 to 88 atoms): 99 to 129 s each on 16 vCPUs (AMD EPYC).", "optB88-vdW single point on a slab in our DFT code, with a search for lower electronic states, 2 runs (84 to 88 atoms): 52 to 56 s each on 16 vCPUs (AMD EPYC, Intel Xeon).", "RPBE single point on a slab in our DFT code, with a search for lower electronic states, 2 runs (84 to 88 atoms): 28 to 31 s each on 16 vCPUs (AMD EPYC).", "searches for saddles and their ends with a learned potential, and not DFT (88 atoms): 20 s on one shared H100.", "rev-vdW-DF2 force constants of an adsorbate by finite differences in our DFT code (88 atoms): 433 s on 16 vCPUs (Intel Xeon)."]}